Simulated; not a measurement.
{"formula": "GaN", "space_group": "P6_3mc", "property": "point defect", "of": {"defect": "Na on Ga's site"}, "method": {"name": "r²SCAN supercell at one k-point, searched from several starting structures in PBEsol, corrected for its size, and set against HSE06's band edges, with the energies of the states that are stable or nearly so from a larger supercell of 140 atoms", "program": "VASP 6.6.1, with our DFT code for the band edges and the permittivity, and pydefect 0.10.1 for the correction", "known_error": "This sort of defect wasn't checked systematically, but donors' levels deeper than 0.1 eV were 0.4 eV from measured ones on average, and anion vacancies' 0.6 eV, and localised holes were up to 0.8 eV too deep; formation energies were 0.5 eV off for Schottky and Frenkel pairs, nearly all in halides, and a like calculation of neutral oxygen vacancies was 0.8 eV off; those tests had no larger supercell."}, "notes": ["Charges from +2 to −2 were calculated, in a supercell of 72 atoms whose images lie 9.5 Å apart. There, at one mean-value k-point, away from Γ, VASP relaxed 24 defect structures with PBEsol, and then, with r²SCAN, the best at each charge that the defect held. A relaxation stops, often at its first step in the second functional, once it is predicted to gain under 4 meV more in the first or 8 meV in the second, and that gain is counted. One that runs out of steps may have up to 50 meV left. The size correction (after Kumagai and Oba) uses a static permittivity of 9.6 to 10.6 by axis.", "N₂ is taken as no richer than at 1000 K and 1 bar, and all else is at 0 K.", "The remaining notes are on the crystal's structure and ground state.", "The gap in r²SCAN is typically 20 to 30% too narrow, by our tests."], "caution": "Some of these results are doubtful; see the notes after them.", "structure": {"cell": {"a": 3.183, "c": 5.183}, "sites": [["Ga", "2b", "1/3", "2/3", 0], ["N", "2b", "1/3", "2/3", 0.3768]], "relaxed_in": "r²SCAN", "starting_structure": "a calculated one from the Materials Project"}, "values": {"host_band_gap_eV": 3.2, "stable_charges": [1, 0, -1, -2], "further_charges_may_be_stable": true, "transition_levels": [{"charges": "+1/0", "above_valence_band_eV": null, "below_conduction_band_eV": null}, {"charges": "0/-1", "above_valence_band_eV": null, "below_conduction_band_eV": null}, {"charges": "-1/-2", "above_valence_band_eV": 1.48, "below_conduction_band_eV": 1.71, "kind": "hole localised at the defect"}], "formation_energy_with_fermi_level_at_valence_band_top_eV": {"+1": null, "0": null, "-1": 5.97, "-2": 7.46}, "formation_energy_with_fermi_level_in_mid_gap_eV": 4.26, "growth_for_these_energies": {"favours_the_defect": "most", "chemical_potentials_from_elements_at_0_K_eV": {"Na": -0.14, "Ga": -0.28}, "in_equilibrium_with": ["N₂ gas at 1000 K and 1 bar", "solid Na₇Ga₁₃"]}, "unpaired_electrons": {"+1": 3, "0": 2, "-1": 1, "-2": 0}}, "ground_state": {"method": "r²SCAN", "program": "our DFT code", "energy_above_hull_meV_per_atom": 0, "magnetic_order": "none"}, "notes_on_the_results": {"notes": ["Aligned by the mean electrostatic potential, HSE06's valence-band top lies 0.56 eV below r²SCAN's, and its conduction-band bottom 0.30 eV above r²SCAN's, whose gap is 2.34 eV with the supercell's settings. Unless it is said below, a deep level stays put while those edges move, so its depth changes by that edge's shift.", "With r²SCAN, VASP also relaxed the states that are stable or nearly so in a larger supercell, of 140 atoms whose images lie 12.2 Å apart, and corrected them likewise. That changed their energies by +0.15 eV at +1, +0.27 eV at 0, +0.14 eV at −1, +0.15 eV at −1 with the hole trapped and −0.21 eV at −2. The results include those changes, while the structures, the relaxation that follows a capture and any other state's energy are the first cell's. Counting from the valence-band top, the first cell alone gave (+1/0) at 0.52 eV; (0/−1) unsettled at 1.05 eV; (−1/−2) at 1.84 eV. Not all of that is settled. A still larger cell might move (+1/0) and (−1/−2) by up to as much again, either way.", "The level (0/−1) isn't settled, since if the localised hole comes out too deep, it comes out too near the valence band. The crossing (0/−2) doesn't depend on that, and lies 1.21 eV above the valence-band top. At the level (−1/−2) the hole is localised on a single N (one with 3 Ga and 1 Na neighbours). Its energy is taken from the orbital that it empties, in the distorted cell with that orbital filled, since r²SCAN would spread it out, and moves with the valence-band top from r²SCAN to HSE06. It isn't clear whether one of its orbitals shifts with a band edge from r²SCAN to HSE06, which leaves its donor level (between 2.56 and 3.12 eV below the conduction-band bottom) unsettled.", "At a charge of −2, it has 4 N at 2.16 to 2.19 Å, where Ga had 4 N at 1.95 Å. At a charge of 0, with two unpaired electrons and 61% of the atoms' spin on three N, it has 4 N at 2.20 Å, where Ga had 4 N at 1.95 Å. At a charge of +1, with three unpaired electrons and 71% of the atoms' spin on four N, it has 4 N at 2.20 to 2.24 Å, where Ga had 4 N at 1.95 Å. At a charge of −1 the defect has the localised hole. 49% of its orbital is on one N, with 23% in all on three more N nearby. The first N's 3 bonds to Ga, of 1.87 Å, lengthen by 0.05 Å, and its bond to Na, of 2.16 Å, lengthens by 0.04 Å.", "The following capture's numbers are only for information, and aren't settled, since the carrier is loosely trapped, and in GaN such a one's emission came out 0.8 eV too low. At a charge of −1 the defect can capture an electron from the conduction-band bottom, which frees 1.71 eV. The atoms then move, by 1.2 amu^½ Å in mass-weighted distance, and give 0.44 eV to phonons, so the emission peaks at 1.27 eV. Of that relaxation, 0.19 eV is the correction for the cell's size, mostly for the ions' polarisation beyond it. The motion and its forces are only those within the cell. By the forces that set off that motion, the phonons' mean energy is 58 meV, and so the Huang–Rhys factor is 7.6. That makes the band 0.38 eV wide at half its height in the cold, and 0.42 eV at 300 K. The two states' parabolas cross 0.91 eV up, which is the classical barrier to capture without light. Any error in HSE06's gap passes into these energies.", "These numbers aren't settled, and are only for information. With the Fermi level at the valence-band top, the formation energy came out at 4.42 eV at a charge of +1 and 5.05 eV at 0. Counted from the valence-band top, the runs put the level (+1/0) at 0.63 eV and the level (0/−1) at 0.93 eV.", "With the Fermi level at the valence-band top, the formation energy is 5.88 eV at a charge of +2. By these runs that charge is never stable, and in a larger cell the defect may not keep it.", "In GaN, two holes that spread as far over their neighbours as this one still came out about 0.2 eV too deep in the larger supercell. Each charge's spin was chosen at a k-point that splits degenerate levels, and in PBEsol unless another came close there, so a higher one may be the true one. Only the nearest neighbours are listed, so longer bonds may be left out. HSE06 often makes so wide a gap too narrow, by a few tenths of an eV or, in the widest, by over 2 eV, so levels may lie further from one edge or both than is given, and one just inside the true gap may be missed. The edges' error also passes into the formation energies of charged states, and of those with a shallow or localised carrier.", "The functionals r²SCAN, HSE06 and DD-RSH-CAM agree that this defect can turn positive (a donor level) or negative (an acceptor level), and that it is stable at a charge of +1, 0, −1 and −2. A level counts here however deep it is, and needn't dope the crystal. Further charges may be stable in r²SCAN. Of the levels that can be compared, (+1/0) differs most: HSE06 and DD-RSH-CAM put it 19% and 31% of the way up their gaps, and differ by 12% of the gap. Levels that aren't settled in r²SCAN are left out of this comparison, and the functionals may differ more on those. These results aren't independent: each hybrid starts from r²SCAN's structures and spins and tries no other charge, and r²SCAN takes HSE06's band edges.", "Across a series of dopants on Ga's site in this crystal, r²SCAN, HSE06 and DD-RSH-CAM mostly agree on the trend of the levels that all three give as values. Among 13 dopants, 24 pairs of those levels have the same charges and lie at least 5% of the gap apart in some functional, and all three put 23 of these pairs in the same order. That leaves out any level that one of them doesn't settle, on which they may agree less. On whether a dopant can turn positive, negative, both or neither anywhere in the gap, they agree for 11 of the 13 whose stable charges all three give."]}, "run_times": {"this_property": ["Our DFT code, r²SCAN single point (4 atoms, 245 k-points): 5 s on 4 vCPUs (AMD EPYC).", "Our DFT code, HSE06 single point (4 atoms, 245 k-points): 9 s on 16 vCPUs (AMD EPYC).", "Our DFT code, r²SCAN single point with band energies (4 atoms, 486 k-points, bands at 4 k-points): 3 s on 4 vCPUs (AMD EPYC).", "Our DFT code, r²SCAN DFPT Γ-point phonons, permittivity and Born charges with their ground state (4 atoms, 486 k-points, further k-points of its own for the field's response): 17 s on 4 vCPUs (AMD EPYC).", "pydefect, finite-size charge corrections, 31 runs: 1 to 4 s each on 4 vCPUs (AMD EPYC), summing to 63 s.", "Its runs, timed or not, include those on the perfect crystal, and any on an element, but not those behind its hull of competing phases."]}}